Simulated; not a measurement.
{"formula": "MgSnP2", "space_group": "I-42d", "property": "surface energy and band edges", "of": {"face": "(1 0 1)", "terminations": ["P, with Mg at 0.66 Å, P at 1.33 Å and Sn at 1.97 Å beneath it as cut", "Mg, with P at 0.68 Å and Sn at 1.31 Å beneath it as cut"]}, "method": {"name": "r²SCAN on a slab", "program": "dft"}, "notes": ["The cut breaks 7.9 Mg–P (2.55 Å) and 2.6 Sn–P (2.52 Å) bonds per nm², for the two new faces together.", "The slab's two sides differ, so its energy and stress are their means, and any pair of numbers is in the order of the terminations.", "The slab is bare and stoichiometric. A learned potential (PET-OMat) chose its cut.", "The values leave out spin–orbit coupling.", "The remaining notes are on the crystal's structure and ground state.", "The gap in r²SCAN is typically 20 to 30% too narrow, by our tests."], "caution": "Some of these results are doubtful; see the notes after them.", "values": {"mean_surface_energy_J_per_m2": null, "ionisation_energy_eV": null, "electron_affinity_eV": null}, "structure": {"cell": {"a": 5.901, "c": 11.496}, "sites": [["Mg", "4a", 0, 0, 0], ["Sn", "4b", 0, 0, 0.5], ["P", "8d", 0.2537, 0.25, 0.125]], "relaxed_in": "r²SCAN", "starting_structure": "a calculated one from the Materials Project", "slab": {"atoms": 32, "thickness_A": 21.0, "surface_cell": {"a": 5.9, "b": 7.1, "gamma": 114.5}}}, "ground_state": {"method": "r²SCAN", "program": "dft", "energy_above_hull_meV_per_atom": 0, "magnetic_order": "none"}, "notes_on_the_results": {"notes": ["As cut, the slab has an electric field inside, from a polar cut or from charge that passes between its sides, and it wasn't relaxed. Another termination of this face needn't have one. Such a field tilts a slab's levels, and makes its energy depend on its thickness. So its figures are unreliable, and none is given as a value."], "on_the_method": {"known_error": "None applies, since it gives no value."}}, "run_times": {"this_property": ["The learned potential PET-OMat, first guess at the structure, which DFT may not use (8 atoms): 10 s on 4 vCPUs (AMD EPYC).", "The learned potential PET-OMat, screening and relaxations of candidate slabs, 3 runs (at most 128 atoms): from 59 s (1 face) to 4.2 min (13 faces) on 16 vCPUs (AMD EPYC), summing to 6.3 min.", "r²SCAN relaxation in a fixed cell, 8 runs (cell with vacuum): from 18 s (24 atoms, 9 k-points, 7 steps) to 2.2 min (48 atoms, 6 k-points, 12 steps) on 16 vCPUs (AMD EPYC), summing to 7.4 min.", "r²SCAN single point, 10 runs: from 12 s (8 atoms, 54 k-points) to 3.3 min (8 atoms, 1,040 k-points) on 4 vCPUs (Intel Xeon), summing to 11 min.", "r²SCAN single point, 17 runs: from 12 s (16 atoms, 90 k-points) to 3.1 min (64 atoms, 40 k-points, cell with vacuum) on 16 vCPUs (AMD EPYC), summing to 14 min.", "r²SCAN single point with band energies, 4 runs (cell with vacuum): from 39 s (40 atoms, 9 k-points, bands at 20 k-points) to 1.9 min (64 atoms, 8 k-points, bands at 18 k-points) on 16 vCPUs (AMD EPYC), summing to 5.7 min.", "r²SCAN single point with band energies, 2 runs (8 atoms, bands at 1 k-point): 8 s (32 k-points) and 10 s (75 k-points) on 4 vCPUs (Intel Xeon).", "HSE06 single point with band energies (8 atoms, 75 k-points, bands at 3 k-points): 14 s on 16 vCPUs (AMD EPYC).", "HSE06 single point, 4 runs (cell with vacuum): from 1.9 min (24 atoms, 4 k-points) to 22 min (48 atoms, 6 k-points) on 16 vCPUs (AMD EPYC), summing to 51 min.", "Together these used 23 vCPU-hours.", "These runs were for 6 cuts of its faces together."]}}